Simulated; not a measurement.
{"formula": "C12H8Br2MnN4", "space_group": "Pnnm", "property": "orbital make-up of the electronic states", "method": {"name": "r²SCAN+rVV10, with Löwdin's projections of the states", "program": "our DFT code", "known_error": "In our tests on 61 crystals, our DFT code and VASP agreed within 0.05 eV on a centre and 1 point on a share nine times in ten, but another choice of orbitals often changes a share by 10 to 60% of itself, and typically moves a centre by 0.1 eV, or by 0.3 for an early metal's d and 0.7 for a metal's p."}, "notes": ["Our DFT code projects the states on free atoms' orbitals, made orthogonal by Löwdin's method, and our own script averages over energy, so counts and shares are approximate.", "A shell's centre is the mean energy of the middle 80% of its filled states, over all its element's atoms, and its marks are the means around their 10% and 90% points. Its count includes its share of the bonds, so a formally empty shell has one too.", "What a shell has below the lowest energy that is counted, as in the 2s bands of N, O and F, is left out, so its count can be short.", "Energies are from the valence-band top, and states are counted down to −12 eV. A shell may have gaps between its marks, so its centre is a mean and needn't be a level. Weight in a distant band can pull a mark far out, and the centre too.", "The shares of the highest filled and the lowest empty state are means over any states that are degenerate with them. Those within 0.3 eV can differ, since a flatter band nearby can outweigh that state.", "The rest of the states lies in shells that aren't named, such as most elements' outer s, or in no orbital, as between the atoms. Most metals' empty p shells aren't projected on, so their neighbours' counts and shares take in part of that weight.", "These states are calculated without spin–orbit coupling, which would split Br 4p.", "The remaining notes are on the crystal's structure and ground state.", "Without a U, the gap in r²SCAN+rVV10 of a compound with moments on an open d shell can be several times too narrow.", "r²SCAN+rVV10 can choose the wrong magnetic order, or give one to a crystal that really has none."], "values": {"filled_shells": {"Mn 3d": {"electrons_per_atom": 5.2, "centre_eV": -2.22, "lower_mark_eV": -3.8, "upper_mark_eV": -0.2}, "C 2p": {"electrons_per_atom": 2.4, "centre_eV": -5.84, "lower_mark_eV": -9.3, "upper_mark_eV": -2.7}, "N 2p": {"electrons_per_atom": 3.4, "centre_eV": -4.63, "lower_mark_eV": -7.4, "upper_mark_eV": -2.8}, "H 1s": {"electrons_per_atom": 0.6, "centre_eV": -6.79, "lower_mark_eV": -9.2, "upper_mark_eV": -4.4}, "Br 4p": {"electrons_per_atom": 5.6, "centre_eV": -2.31, "lower_mark_eV": -3.7, "upper_mark_eV": -1.1}}, "shares_within_0.3_eV_of_the_valence_band_top_percent": {"Mn 3d": 47, "Br 4p": 34, "N 2p": 10, "C 2p": 2, "H 1s": 1, "the rest": 5}, "shares_within_0.3_eV_of_the_conduction_band_bottom_percent": {"C 2p": 71, "N 2p": 22, "Mn 3d": 2, "Br 4p": 1, "the rest": 4}, "shares_of_the_highest_filled_state_percent": {"Br 4p": 62, "Mn 3d": 36, "C 2p": 1, "the rest": 1}, "shares_of_the_lowest_empty_state_percent": {"C 2p": 71, "N 2p": 22, "Mn 3d": 3, "the rest": 4}}, "structure": {"cell": {"a": 7.034, "b": 27.016, "c": 3.757}, "sites": [["Mn", "2a", 0, 0, 0], ["C", "4g", -0.0037, 0.2032, 0], ["C", "4g", 0.0423, 0.1147, 0], ["C", "4g", 0.1221, 0.162, 0], ["C", "4g", 0.3201, 0.1669, 0], ["C", "4g", 0.3371, 0.0783, 0], ["C", "4g", 0.4273, 0.1239, 0], ["N", "4g", 0.1151, 0.7653, 0], ["N", "4g", 0.1474, 0.0737, 0], ["H", "4g", 0.1103, 0.8904, 0], ["H", "4g", 0.3848, 0.2031, 0], ["H", "4g", 0.418, 0.0442, 0], ["H", "4g", 0.4191, 0.8746, 0], ["Br", "4g", 0.2604, 0.4669, 0]], "relaxed_in": "r²SCAN+rVV10", "starting_structure": "a measured one from the Crystallography Open Database"}, "ground_state": {"method": "r²SCAN+rVV10", "program": "our DFT code", "energy_above_hull_meV_per_atom": 280, "magnetic_order": "antiferromagnetic"}, "notes_on_the_results": {"notes": ["The remaining notes are on the crystal's structure and ground state.", "Its volume ends 5% smaller than in the measured structure from which it began. The calculation leaves out thermal and zero-point expansion."]}, "run_times": {"this_property": ["Our DFT code, r²SCAN+rVV10 single point with density of states (108 atoms, 48 k-points, 192-point k-mesh for the density of states, spin-polarised): 19 min on 16 vCPUs (AMD EPYC)."]}}